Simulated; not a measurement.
{"formula": "C6H6Cl2FeN2S2", "space_group": "C2/c", "property": "relaxed structure and formation energy", "method": {"name": "r²SCAN+rVV10", "program": "dft", "known_error": "On molecular and organic crystals with hydrogen in our tests, none with a Hubbard U, it put 14 formation energies 0.1 eV per atom below their measured enthalpies, and made volumes 5% too small, on average. Its competing phases and elements may have used any of our builds. Put on one zero, their energies agreed within 0.13 meV per atom in nine of ten, but about one magnetic run in fifty ended in another state."}, "notes": ["The hull is built from a list of measured and predicted phases of these elements, in the same method. Most of those were relaxed by a learned potential and then loosely by DFT, which in a few left the potential's cell as it was.", "In our tests the cohesive energies of 22 transition metals missed by 0.4 eV per atom on average, and a compound carries its elements' errors in proportion.", "The formation energy leaves out zero-point energy, which matters with so much hydrogen.", "An organic compound can lie far above the hull and still keep, since its bonds change only over high barriers.", "The groups are judged by their atoms' distances, and leave out bonds to metals.", "A label such as C1 counts that element's sites, in the structure's order.", "Our list of phases has no other structure of this formula, so none was compared.", "Its gap is called direct or indirect in the zone of the magnetic cell, which is twice as large as the crystal's primitive cell and folds its bands.", "Without a U, the gap in r²SCAN+rVV10 of a compound with moments on an open d shell can be several times too narrow.", "r²SCAN+rVV10 can choose the wrong magnetic order, or give one to a crystal that really has none."], "values": {"formation_energy_eV_per_atom": -0.172, "energy_above_hull_meV_per_atom": 281, "cohesive_energy_eV_per_atom": 4.57, "band_gap_eV": 1.07, "gap_is_direct": true, "least_direct_gap_eV": 1.07, "density_g_per_cm3": 2.11, "volume_Å3_per_atom": 12.3, "magnetic_order": "antiferromagnetic", "kind_of_order_is_decided_in_this_method": true, "net_moment_μB_per_formula_unit": 0.0, "covalent_groups_of_non_metals_per_formula_unit": {"C3H3NS": 2}, "dimensions_of_bonding": 1, "is_polar": false, "nearest_neighbours_Å": {"C–H": 1.08, "C–N": 1.31, "C–S": 1.7, "Fe–N": 2.13, "Fe–Cl": 2.5}, "neighbours": {"Fe": "2 N at 2.13 Å (180° apart) and 4 Cl (2 at 2.50 and 2 at 2.51 Å) [FeN₂Cl₄ octahedron]", "C1": "1 H at 1.08 Å, 1 N at 1.31 Å and 1 S at 1.70 Å (N–C–S 114°)", "C2": "1 H at 1.08 Å, 1 C at 1.36 Å and 1 N at 1.37 Å (C–C–N 115°)", "C3": "1 H at 1.08 Å, 1 C at 1.36 Å and 1 S at 1.71 Å (C–C–S 110°)", "N": "2 C at 1.31 and 1.37 Å (111° apart) and 1 Fe at 2.13 Å", "H1, H2 and H3": "1 C at 1.08 Å", "S": "2 C at 1.70 and 1.71 Å (90° apart)", "Cl": "2 Fe at 2.50 and 2.51 Å (92° apart)"}, "shortest_distances_of_other_pairs_Å": {"Fe–Fe": 3.61}, "lowest_mixture_of_other_formulas": [{"formula": "NH4Cl", "space_group": "P-43m", "share_of_atoms": 0.421, "formation_energy_eV_per_atom": -0.706, "structure_is_from": "the Materials Project"}, {"formula": "C", "share_of_atoms": 0.316}, {"formula": "FeS2", "space_group": "Pnnm", "share_of_atoms": 0.132, "formation_energy_eV_per_atom": -0.57, "structure_is_from": "the Materials Project"}, {"formula": "NH4FeCl4", "space_group": "I4_1/a", "share_of_atoms": 0.088, "formation_energy_eV_per_atom": -0.904, "structure_is_from": "OQMD"}, {"formula": "N2", "space_group": "P4_2/mnm", "share_of_atoms": 0.026, "formation_energy_eV_per_atom": -0.047, "structure_is_from": "the Materials Project"}, {"formula": "S", "share_of_atoms": 0.018}], "energy_above_that_mixture_meV_per_atom": 281}, "measured": ["Measured at an unlisted temperature: a = 17.908 Å, b = 3.717 Å, c = 14.870 Å and β = 95.30° (Marsh, Acta Crystallographica B, 2004; COD 2102435). The relaxed volume is 5.2% smaller. In the measured cell, the relaxed fractional coordinates put every atom but H within 0.04 Å of its measured place, and every H within 0.20 Å. A measured place of H is often rough, above all where it was found with X-rays, which hardly see H and put it too near the atom that it is bonded to.", "Measured: volume 12.97 Å³/atom (diffraction)."], "structure": {"cell": {"a": 17.632, "b": 3.615, "c": 14.731, "beta": 95.48}, "sites": [["Fe", "4e", 0, 0.0394, 0.25], ["C", "8f", 0.0854, 0.1281, 0.0789], ["C", "8f", 0.1652, 0.0657, 0.6942], ["C", "8f", 0.2143, 0.0572, 0.6283], ["N", "8f", 0.092, 0.0394, 0.1659], ["H", "8f", 0.0331, 0.2259, 0.0428], ["H", "8f", 0.1788, 0.1486, 0.7643], ["H", "8f", 0.2257, 0.376, 0.3662], ["S", "8f", 0.1674, 0.0855, 0.0275], ["Cl", "8f", 0.064, 0.4632, 0.8468]], "relaxed_in": "r²SCAN+rVV10", "before_relaxation": {"source": "a measured one from the Crystallography Open Database", "space_group": "C2/c", "cell": {"a": 17.908, "b": 3.717, "c": 14.87, "beta": 95.3}, "sites": [["Fe", "4e", 0, 0.038, 0.25], ["C", "8f", 0.087, 0.1275, 0.0796], ["C", "8f", 0.1647, 0.0665, 0.6924], ["C", "8f", 0.2147, 0.0535, 0.6261], ["N", "8f", 0.0927, 0.039, 0.1651], ["H", "8f", 0.0428, 0.2088, 0.0482], ["H", "8f", 0.1811, 0.1418, 0.7528], ["H", "8f", 0.2337, 0.3811, 0.3648], ["S", "8f", 0.1669, 0.085, 0.028], ["Cl", "8f", 0.0627, 0.4643, 0.8454]]}}, "notes_on_the_results": {"notes": ["DFT reaches this structure both by itself and after a learned potential has taken the relaxation's first steps. No distortion of lower symmetry was looked for, except any that an order of spins or orbitals brings, so the crystal may be unstable against one.", "Its volume ends 5% smaller than in the measured structure from which it began. The calculation leaves out thermal and zero-point expansion.", "Through its 2 N and 4 Cl, Fe shares edges with 2 Fe. That count leaves out C and S.", "The strongest bonds, judged by their lengths, form chains, and the shortest contact between those is H–H at 2.31 Å. Between atoms other than H it is S–S at 3.32 Å.", "The formation energy is relative to ferromagnetic bcc Fe, graphite, N₂ molecules, H₂ molecules, orthorhombic S₈ and Cl₂ molecules.", "The FeS₂ in the mixture lies 7 meV per atom below its usual form, which is in space group Pa-3 (COD 7700358).", "The relaxed crystal is itself among the listed phases, and the Materials Project or the COD lists a sample in its space group."]}, "run_times": {"relaxation_and_ground_state": ["The learned potential PET-OMat, first guess at the structure, which DFT may not use (38 atoms): 17 s on 4 vCPUs (AMD EPYC).", "r²SCAN+rVV10 single point, 19 runs: from 10 s (38 atoms, 20 k-points, spin-polarised) to 73 s (152 atoms, 24 k-points, spin-polarised, light settings) on 16 vCPUs (AMD EPYC), summing to 6.7 min.", "r²SCAN+rVV10 relaxation, 5 runs (spin-polarised): from 18 s (38 atoms, 40 k-points, 2 steps) to 2.8 min (76 atoms, 48 k-points, 4 steps) on 16 vCPUs (AMD EPYC), summing to 5.1 min.", "r²SCAN+rVV10 single point with band energies, 2 runs (76 atoms, 48 k-points, spin-polarised): 2.7 min (bands at 38 k-points) and 2.9 min (bands at 62 k-points) on 16 vCPUs (AMD EPYC).", "Together these used 4.7 vCPU-hours."]}}